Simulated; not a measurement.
{"formula": "Mg2TaNi3Bi3", "space_group": "Cc", "property": "spin–orbit splittings at the band edges", "method": {"name": "r²SCAN with spin–orbit coupling", "program": "dft", "known_error": "In our tests on 11 semiconductors with no atom heavier than tellurium, r²SCAN's split-off energies were typically 5% under the measured ones (in Carrier and Wei, arXiv:cond-mat/0403409), while its gaps are usually too narrow, and its spin splittings have had only one test against measurement (Sakano et al., arXiv:1205.3005)."}, "notes": ["The bands, and so the gap, were made self-consistent with spin–orbit coupling, with no atom moved.", "The ground state's gap with the coupling is from another run, whose band edges were sought in another way.", "Coordinates of k are in the reciprocal axes of the conventional cell.", "The remaining notes are on the crystal's structure and ground state.", "Without spin–orbit coupling, the gap in r²SCAN of a compound of Pb, Bi or Po can be far wider than the real one, as it is in PbTe and Bi₂Te₃."], "caution": "The crystal's structure or ground state is in some doubt; see the notes after the results.", "values": {"r²SCAN_gap_without_the_coupling_eV": 0.3, "r²SCAN_gap_with_the_coupling_eV": 0.29, "valence_top_at": "near k = (0.04, 0.04, 0.06)", "conduction_bottom_at": "near k = (0.67, 0, −0.29)", "valence_spin_splitting_meV": 55, "valence_spin_splitting_coefficient_α_eV_Å": 0.48, "conduction_spin_splitting_meV": 18}, "structure": {"cell": {"a": 7.55, "b": 13.057, "c": 7.527, "beta": 109.44}, "sites": [["Mg", "4a", 0, 0.0835, 0], ["Mg", "4a", 0.0088, 0.2519, 0.5007], ["Ta", "4a", 0.0096, 0.4179, 0.0068], ["Ni", "4a", 0.3593, 0.4164, 0.1212], ["Ni", "4a", 0.3896, 0.2378, 0.621], ["Ni", "4a", 0.3951, 0.0735, 0.142], ["Bi", "4a", 0.2473, 0.0837, 0.7575], ["Bi", "4a", 0.2588, 0.246, 0.2505], ["Bi", "4a", 0.2628, 0.4115, 0.7505]], "relaxed_in": "r²SCAN", "starting_structure": "a calculated one from the Open Quantum Materials Database"}, "ground_state": {"method": "r²SCAN", "program": "dft", "energy_above_hull_meV_per_atom": 95, "magnetic_order": "none"}, "notes_on_the_results": {"notes": ["Without the coupling, the valence edge at Γ has three levels within 114 meV. With it, the second pair of levels there lies 93 meV lower than the first, and the third 199 meV lower. The closest fit to one threefold level has a split-off energy of 129 meV. That doesn't count as a value, since the fit misses one of the levels by 14 meV.", "Without the coupling, the conduction edge isn't a threefold level that lies clear of the other bands, so it gets no split-off energy.", "Spins at the valence edge: the band's two branches lie 55 meV apart. The edge lies 0.079 Å⁻¹ from Γ, where time reversal makes them meet, and 19 meV higher than the band there. Near Γ they part by 2αk, with a linear coefficient α of 0.48 eV Å along [0 1 0], 0.42 roughly along [1 0 1], and next to nothing at right angles to both. The spins turn the opposite way to k as k goes round the point, in Dresselhaus's pattern. Their component along any one axis makes up at most 78% of their squared length, with each direction of k weighted by its splitting squared. But the spin–orbit field that splits the branches keeps less to one axis than the spins do, since they follow it more fully along some axes than along others. The field's share, which is the largest α² over the sum of α² along α's three principal axes, is 57%, and counts as the overall share. Rashba's pattern makes up 9% of the spins' squared length, with the same weights.", "Spins at the conduction edge: the band's two branches lie 18 meV apart, with their spins along [0 1 0]. The edge is a valley away from the k-points at which time reversal makes them meet, so it has no linear coefficient. Of such points the band comes nearest to the edge at the zone-boundary point k = (0.5, 0.5, −0.5), 125 meV higher, near which its branches part by 2αk, with α of 0.45 eV Å roughly along [2 −3 3], 0.17 roughly along [0 1 3], and 0.07 at right angles to both.", "The remaining notes are on the crystal's structure and ground state.", "The ground state's band edges weren't searched for again with spin–orbit coupling, so its gap with that may be too wide."]}, "run_times": {"this_property": ["r²SCAN+SOC single point with band energies (18 atoms, 36 k-points, with a search for the band edges over many further k-points): 2.2 min on 16 vCPUs (Intel Xeon)."]}}